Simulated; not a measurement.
{"formula": "Mg2SeS", "space_group": "R-3m", "property": "point defect", "of": {"defect": "interstitial Se"}, "method": {"name": "r²SCAN supercell at one k-point, searched from several starting structures in PBEsol, corrected for its size, and set against HSE06's band edges", "program": "VASP 6.6.1, with our DFT code for the band edges and the permittivity, and pydefect 0.10.1 for the correction"}, "notes": ["Charges from 0 to −2 were calculated, in a supercell of 48 atoms whose images lie 10.0 Å apart. There, at one mean-value k-point, away from Γ, VASP relaxed 24 defect structures with PBEsol, and then, with r²SCAN, the best at each charge that the defect held. A relaxation stops, often at its first step in the second functional, once it is predicted to gain under 4 meV more in the first or 8 meV in the second, and that gain is counted. One that runs out of steps may have up to 50 meV left. The size correction (after Kumagai and Oba) uses a static permittivity of 15.9 to 16.1 by axis.", "Aligned by the mean electrostatic potential, HSE06's valence-band top lies 0.35 eV below r²SCAN's, and its conduction-band bottom 0.08 eV below r²SCAN's, whose gap is 2.62 eV with the supercell's settings. Unless it is said below, a deep level stays put while those edges move, so its depth changes by that edge's shift.", "Only its likeliest places were calculated, so a lower one may have been missed. Only the nearest neighbours are listed, so longer bonds may be left out. HSE06 often makes so wide a gap too narrow, by a few tenths of an eV or, in the widest, by over 2 eV, so levels may lie further from one edge or both than is given, and one just inside the true gap may be missed. The edges' error also passes into the formation energies of charged states, and of those with a shallow or localised carrier.", "The remaining notes are on the crystal's structure and ground state.", "The gap in r²SCAN is typically 20 to 30% too narrow, by our tests."], "values": {"host_band_gap_eV": 2.89, "stable_charges": [0], "further_charges_may_be_stable": true, "transition_levels": [], "formation_energy_with_fermi_level_at_valence_band_top_eV": {"0": 2.08, "-1": 5.37, "-2": 8.35}, "formation_energy_with_fermi_level_in_mid_gap_eV": 2.08, "growth_for_these_energies": {"favours_the_defect": "most", "chemical_potentials_from_elements_at_0_K_eV": {"Se": -0.03}, "in_equilibrium_with": ["the phases into which the crystal would decompose, in its place", "solid MgSe from the Materials Project", "solid MgSe₂ from the Materials Project"]}, "opposite_growth": {"chemical_potentials_from_elements_at_0_K_eV": {"Se": -2.95}, "in_equilibrium_with": ["the phases into which the crystal would decompose, in its place", "elemental Mg", "solid MgSe from the Materials Project"], "adds_to_formation_energy_eV": 2.91}}, "structure": {"cell": {"a": 3.775, "c": 18.497}, "sites": [["Mg", "6c", 0, 0, 0.2469], ["Se", "3a", 0, 0, 0], ["S", "3b", 0, 0, 0.5]], "relaxed_in": "r²SCAN", "starting_structure": "a calculated one from the Alexandria database"}, "ground_state": {"method": "r²SCAN", "program": "our DFT code", "energy_above_hull_meV_per_atom": 19, "magnetic_order": "none"}, "notes_on_the_results": {"notes": ["The defect is neutral at every Fermi level, with no level in the gap. No negative state was found to be stable in the gap (though the crossing (0/−1) lies only 0.39 eV inside the conduction band).", "At a charge of 0, it has 6 Mg at 2.70 Å, and one S atom has moved 3.9 Å away from it.", "At a charge of −2 it or the atoms near it can rearrange, but the best such structure that was found misses being stable by 0.48 eV where it comes nearest: it has 6 Mg at 2.49 to 2.99 Å and 1 S at 2.97 Å, and one S atom has moved 2.5 Å away from it.", "These energies put the crystal 19 meV per atom above its competing phases of other formulas, which is within the functional's error, so it is taken as level with them, which narrows the chemical potentials' range or fixes them. From its element at 0 K, whatever else that would form, it costs 0.03 eV less.", "No run was made at a positive charge, since the search stops where PBEsol shows no level of the defect's own for more holes, so such a state isn't ruled out. At charges of 0 and −2, seven of the structures began with this Se exchanged with a nearby S. Low-lying results were relaxed at neighbouring charges too. The promising ones were relaxed with r²SCAN too, and were to count only where they lay over 0.05 eV below the best other structure. In VASP's runs with r²SCAN, those led to a lower structure than the rest of the search did, by 0.49 eV at 0, 0.31 eV at −1 and 0.38 eV at −2. At 0, −1 and −2 this Se has taken the place of one S, and lies 0.05 to 0.43 Å from that site. So the defect is there really Se on S's site, with an interstitial S 2.97 to 3.85 Å away. At 0 that S has 1 S at 1.99 Å and 3 Mg at 2.42 Å. No barrier between the forms was calculated, so a higher one may persist, with other levels. Once this Se has the site of one S, and that atom lies about 4.2 Å away or more, the two are taken as separate defects, and aren't counted here. In PBEsol such a pair lies below the structure that is counted, by about 0.2 eV at −2, with the S 4.3 Å away. So there, and perhaps at other charges, the defect is only metastable. Once it has parted, its energies, levels and stable charges would be those two defects', and not these.", "Where this defect's charge is −2, an atom has left its site, or a carrier lies some way off, so the defect has no clear centre. The size correction's point charge is then put at whichever of several places, among the defect's parts, makes the correction largest. One point charge describes so extended a defect only roughly, so that energy and its levels are less sure."], "on_the_method": {"known_error": "This sort of defect wasn't checked systematically, but donors' levels deeper than 0.1 eV were 0.4 eV from measured ones on average, and anion vacancies' 0.6 eV; formation energies were 0.5 eV off for Schottky and Frenkel pairs, nearly all in halides, and a like calculation of neutral oxygen vacancies was 0.8 eV off."}}, "run_times": {"this_property": ["Our DFT code, r²SCAN single point (4 atoms, 108 k-points): 4 s on 4 vCPUs (Intel Xeon).", "Our DFT code, HSE06 single point (4 atoms, 108 k-points): 10 s on 16 vCPUs (Intel Xeon).", "Our DFT code, r²SCAN single point with band energies (4 atoms, 256 k-points, bands at 4 k-points): 6 s on 4 vCPUs (Intel Xeon).", "Our DFT code, r²SCAN DFPT Γ-point phonons, permittivity and Born charges with their ground state (4 atoms, 108 k-points, further k-points of its own for the field's response): 18 s on 4 vCPUs (AMD EPYC).", "pydefect, finite-size charge corrections, 15 runs: 2 to 5 s each on 4 vCPUs, summing to 42 s.", "Its runs, timed or not, include those on the perfect crystal, and any on an element, but not those behind its hull of competing phases."]}}